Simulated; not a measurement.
{"formula": "Ag4Zn7Ga", "space_group": "P-3m1", "property": "Bader charges", "method": {"name": "r²SCAN, with Bader's analysis of the density", "program": "our DFT code", "known_error": "In our tests on over 100 crystals, our DFT code's and VASP's mean charges of an element differed by 0.01 e in the median, and by about 0.3 e at most, in perchlorates, where our DFT code's match a calculation with all the electrons."}, "notes": ["Sites are numbered by element in the order of the structure's list, and are given only where an element's atoms differ by 0.05 e or more.", "A Bader charge is not an oxidation state: in a salt it's usually smaller, and in an alloy it also counts how the atoms share the space.", "Our own script averages the atoms' charges, and gives any maximum of the density on a bond between two like atoms of a non-metal or metalloid to those atoms.", "Electrons between the atoms, as in an electride, count as an atom's unless the density has a maximum there."], "values": {"mean_charges_e": {"Ag": -0.18, "Zn": 0.11, "Ga": -0.08}, "charges_of_unlike_sites_e": {"Zn1": 0.18, "Zn2": 0.09, "Zn3": 0.13, "Zn4": 0.09}, "mean_basin_volumes_Å3": {"Ag": 17.1, "Zn": 14.4, "Ga": 16.5}}, "structure": {"cell": {"a": 2.851, "c": 26.447}, "sites": [["Ag", "2d", "1/3", "2/3", 0.0843], ["Ag", "2d", "1/3", "2/3", 0.3326], ["Zn", "1a", 0, 0, 0], ["Zn", "2c", 0, 0, 0.2485], ["Zn", "2d", "1/3", "2/3", 0.5837], ["Zn", "2d", "1/3", "2/3", 0.8312], ["Ga", "1b", 0, 0, 0.5]], "relaxed_in": "r²SCAN", "starting_structure": "a calculated one from the Alexandria database"}, "ground_state": {"method": "r²SCAN", "program": "our DFT code", "energy_above_hull_meV_per_atom": 55, "magnetic_order": "none"}, "run_times": {"this_property": ["Our DFT code, r²SCAN single point with Bader charges (12 atoms, 578 k-points): 36 s on 4 vCPUs (AMD EPYC)."]}}